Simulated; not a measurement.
{"formula": "Ga2TeS2", "space_group": "I4_1md", "property": "point defect", "of": {"defect": "Ni on Ga's site"}, "method": {"name": "r²SCAN+rVV10 supercell at one k-point, searched from several starting structures in PBEsol, corrected for its size, and set against HSE06's band edges", "program": "VASP 6.6.1, with our DFT code for the band edges and the permittivity, and pydefect 0.10.1 for the correction", "known_error": "Twenty-nine levels of Ti to Cu, nearly all in tetrahedral semiconductors, were 0.2 eV from measured ones on average, but both in gaps of over 3.5 eV were 0.8 too high; formation energies were 0.5 eV off for Schottky and Frenkel pairs, nearly all in halides, and a like calculation of neutral oxygen vacancies was 0.8 eV off."}, "notes": ["Charges from +1 to −3 were calculated, in a supercell of 50 atoms whose images lie 10.1 Å apart. There, at one mean-value k-point, away from Γ, VASP relaxed 28 defect structures with PBEsol, and then, with r²SCAN+rVV10, the best at each charge that the defect held. A relaxation stops, often at its first step in the second functional, once it is predicted to gain under 4 meV more in the first or 8 meV in the second, and that gain is counted. One that runs out of steps may have up to 50 meV left. The size correction (after Kumagai and Oba) uses a static permittivity of 7.4 to 9.1 by axis.", "Where Ni has a partly filled d or f shell, its levels are less sure, since r²SCAN misplaces such a shell.", "The remaining notes are on the crystal's structure and ground state.", "The gap in r²SCAN+rVV10 is typically 20 to 30% too narrow, by our tests.", "With spin–orbit coupling a gap in r²SCAN+rVV10 is usually too narrow, so it needn't be nearer the real one than the gap without."], "caution": "Some of these results are doubtful; see the notes after them.", "values": {"host_band_gap_eV": 3.02, "stable_charges": [0, -1, -2], "transition_levels": [{"charges": "0/-1", "above_valence_band_eV": 0.82, "below_conduction_band_eV": 2.19}, {"charges": "-1/-2", "above_valence_band_eV": 2.42, "below_conduction_band_eV": 0.6}], "formation_energy_with_fermi_level_at_valence_band_top_eV": {"+1": 1.76, "0": 1.56, "-1": 2.38, "-2": 4.8, "-3": 7.87}, "formation_energy_with_fermi_level_in_mid_gap_eV": 0.88, "growth_for_these_energies": {"favours_the_defect": "most", "chemical_potentials_from_elements_at_0_K_eV": {"Ni": -0.22, "Ga": -0.68}, "in_equilibrium_with": ["solid NiTe₂ from the Materials Project", "solid NiGa₂S₄ from the Materials Project"]}, "unpaired_electrons": {"0": 3, "-1": 2, "-2": 1}, "capture_of_a_carrier": {"charge_before": 0, "captures": "electron", "zero_phonon_line_eV": 2.19, "relaxation_energy_eV": 0.25, "mean_phonon_energy_meV": 30, "huang_rhys_factor": 8.5, "classical_barrier_to_nonradiative_capture_eV": 3.7, "emission_peak_if_radiative_eV": 1.94, "emission_width_at_300_K_eV": 0.28}}, "structure": {"cell": {"a": 7.079, "c": 10.117}, "sites": [["Ga", "8b", 0, 0.2222, 0], ["Te", "4a", 0, 0, 0.5883], ["S", "8b", 0, 0.2579, 0.2248]], "relaxed_in": "r²SCAN+rVV10", "starting_structure": "a calculated one from the Materials Project"}, "ground_state": {"method": "r²SCAN+rVV10", "program": "our DFT code", "energy_above_hull_meV_per_atom": 0, "magnetic_order": "none"}, "notes_on_the_results": {"notes": ["Aligned by the mean electrostatic potential, HSE06's valence-band top lies 0.30 eV below r²SCAN+rVV10's, and its conduction-band bottom 0.28 eV above r²SCAN+rVV10's, whose gap is 2.43 eV with the supercell's settings. These values leave out spin–orbit coupling, which narrows the ground state's gap by 0.12 eV. Unless it is said below, a deep level stays put while those edges move, so its depth changes by that edge's shift.", "No positive state was found to be stable in the gap (though the crossing (+1/0) lies only 0.20 eV inside the valence band).", "At a charge of −1, with two unpaired electrons and 79% of the atoms' spin on one Ni, it has 3 S at 2.27 to 2.30 Å and 1 Te at 2.55 Å, where Ga had 3 S at 2.29 to 2.34 Å and 1 Te at 2.56 Å. At a charge of −2, with one unpaired electron and 85% of the atoms' spin on one Ni, it has 3 S at 2.28 Å and 1 Te at 2.51 Å, where Ga had 3 S at 2.29 to 2.34 Å and 1 Te at 2.56 Å. At a charge of 0, with three unpaired electrons and 60% of the atoms' spin on one Ni, it has 3 S at 2.21 to 2.25 Å and 1 Te at 2.53 Å, where Ga had 3 S at 2.29 to 2.34 Å and 1 Te at 2.56 Å.", "At a charge of −3 it or the atoms near it can rearrange, but the best such structure that was found misses being stable by 0.05 eV where it comes nearest: it has 3 S at 2.33 to 2.44 Å, 2 Ga at 2.41 Å and 1 Te at 2.50 Å, where Ga had 3 S at 2.29 to 2.34 Å and 1 Te at 2.56 Å, and lies 0.4 Å off the site, and 2 Ga atoms have moved 1.1 Å towards the defect's site.", "At a charge of 0 the defect can capture an electron from the conduction-band bottom, which frees 2.19 eV. The atoms then move, by 3.3 amu^½ Å in mass-weighted distance, and give 0.25 eV to phonons, so the emission peaks at 1.94 eV. Of that relaxation, 0.08 eV is the correction for the cell's size, mostly for the ions' polarisation beyond it. The motion and its forces are only those within the cell. By the forces that set off that motion, the phonons' mean energy is 30 meV, and so the Huang–Rhys factor is 8.5. That makes the band 0.21 eV wide at half its height in the cold, and 0.28 eV at 300 K. The two states' parabolas cross 3.7 eV up, which is the classical barrier to capture without light. Any error in HSE06's gap passes into these energies. Stiff modes rule the phonons' mean energy, so the Huang–Rhys factor is a lower bound. This isn't the light of a transition within Ni's own d or f shells, which wasn't calculated. In our tests in GaN, this method's emission peaks were 0.15 to 0.9 eV too low.", "With the Fermi level less than 0.63 eV below the conduction-band bottom its energy is below zero, so it would form until it had pushed the Fermi level back.", "At a charge of +1, where it isn't stable, the last carriers may be the band's own, which only so small a cell holds near the defect. The size correction reaches 1.6 eV, so the energy at a charge of −3 is less sure. Only the nearest neighbours are listed, so longer bonds may be left out. HSE06 often makes so wide a gap too narrow, by a few tenths of an eV or, in the widest, by over 2 eV, so levels may lie further from one edge or both than is given, and one just inside the true gap may be missed. The edges' error also passes into the formation energies of charged states, and of those with a shallow or localised carrier."]}, "run_times": {"this_property": ["Our DFT code, r²SCAN single point, 2 runs (10 atoms): 7 s (75 k-points) and 13 s (144 k-points) on 4 vCPUs.", "Our DFT code, r²SCAN single point with band energies, 3 runs (10 atoms, 75 k-points): from 12 s (bands at 4 k-points) to 16 s (bands at 43 k-points) on 4 vCPUs, summing to 42 s.", "Our DFT code, HSE06 single point with band energies (10 atoms, 75 k-points, bands at 2 k-points): 81 s on 16 vCPUs (AMD EPYC).", "Our DFT code, r²SCAN DFPT Γ-point phonons, permittivity and Born charges with their ground state (10 atoms, 75 k-points, further k-points of its own for the field's response): 33 s on 16 vCPUs (AMD EPYC).", "pydefect, finite-size charge corrections, 29 runs: 2 to 3 s each on 4 vCPUs, summing to 77 s.", "Its runs, timed or not, include those on the perfect crystal, and any on an element, but not those behind its hull of competing phases."]}}